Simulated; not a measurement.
{"formula": "RbTlCu2Br4", "space_group": "I222", "property": "electric field gradients and quadrupole couplings", "method": {"name": "r²SCAN+rVV10", "program": "dft", "known_error": "In our tests on 74 crystals, 83 quadrupole couplings of various elements lay typically 10% from the measured ones, and within 25% four times in five, though small ones can be far off."}, "notes": ["The gradients are for atoms at rest. Vzz is the tensor's principal value of largest size. A coupling is the size of eQVzz/h, for the isotope's tabulated quadrupole moment Q (Stone, IAEA, INDC(NDS)-0833, 2021).", "Spin–orbit coupling is left out, which can move the gradients at and beside Tl. In our tests it moved some heavy elements' by next to nothing, and Bi's in Bi₂Se₃ by over half.", "We haven't compared a gradient at Tl with measurement, so the known error doesn't cover it.", "The remaining notes are on the crystal's structure and ground state.", "r²SCAN binds monovalent Cu in halides too weakly against divalent Cu and the metal, by 0.3 to 0.5 eV for each Cu atom in our tests against measurement. So it makes the real CuCl, CuBr and CuI unstable, and halides with less Cu too stable.", "r²SCAN+rVV10 puts Cu's and Ag's filled d levels too high, so such a compound's gap is typically 1 to 2 eV too narrow, and can close.", "With spin–orbit coupling a gap in r²SCAN+rVV10 is usually too narrow, so it needn't be nearer the real one than the gap without."], "values": {"sites": {"Rb": {"Vzz_1e21_V_per_m2": 2.35, "asymmetry": 0.67, "isotope": "87Rb", "quadrupole_coupling_size_MHz": 7.6, "highest_NQR_line_MHz": 4.07}, "Tl": {"Vzz_1e21_V_per_m2": -4.66, "asymmetry": 0.16}, "Cu": {"Vzz_1e21_V_per_m2": -6.92, "asymmetry": 0.02, "Vzz_axis": "towards a neighbouring Br", "isotope": "63Cu", "quadrupole_coupling_size_MHz": 36.8, "highest_NQR_line_MHz": 18.4}, "Br": {"Vzz_1e21_V_per_m2": 19.7, "asymmetry": 0.41, "isotope": "79Br", "quadrupole_coupling_size_MHz": 147, "highest_NQR_line_MHz": 75.7}}}, "structure": {"cell": {"a": 7.773, "b": 7.942, "c": 7.817}, "sites": [["Rb", "2a", 0, 0, 0], ["Tl", "2c", 0, 0, 0.5], ["Cu", "4j", 0, 0.5, 0.1675], ["Br", "8k", 0.2019, 0.3031, 0.7768]], "relaxed_in": "r²SCAN+rVV10", "starting_structure": "a calculated one from the Alexandria database"}, "ground_state": {"method": "r²SCAN+rVV10", "program": "dft", "energy_above_hull_meV_per_atom": 50, "magnetic_order": "none"}, "notes_on_the_results": {"notes": ["Among the atoms of Cu, Vzz lies along 2 different directions.", "By Löwdin's projections, Cu's d orbitals hold 9.83 electrons, and dxy + dx²−y² − (dxz + dyz)/2 − dz² is +0.13, with z along the axis of Vzz. These counts move charge from anions to cations, so they compare only between sites with like neighbours, and to about 0.03 electron. A positive imbalance makes Vzz more positive, but uneven p orbitals, which aren't counted, often outweigh it."]}, "run_times": {"this_property": ["r²SCAN+rVV10 single point with electric field gradients (8 atoms, 192 k-points): 21 s on 4 vCPUs (Intel Xeon).", "r²SCAN+rVV10 single point (8 atoms, 192 k-points): 54 s on 4 vCPUs (Intel Xeon).", "Together these used 5.0 vCPU-minutes."]}}